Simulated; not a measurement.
{"formula": "Cd2Ge2As3P", "space_group": "C2", "property": "lattice thermal conductivity", "of": {"temperature_K": 300}, "method": {"name": "the phonons' Boltzmann equation with three-phonon, four-phonon and isotope scattering, and wave-like tunnelling between branches, on forces from r²SCAN+rVV10", "program": "The DFT code, phono3py 4.13 and FourPhonon 1.3, with our own scripts for the force constants", "known_error": "In our test of r²SCAN near 300 K on 44 crystals that are bonded in three dimensions, it lay typically 13% above single crystals' measured values and 50% above polycrystals', and one in ten was off by a factor of 2."}, "notes": ["As and P are ordered here on sites with like surroundings, over which a real sample may mix them at random. The conductivity is the ordered model's. Scattering by disorder is left out, so the disordered alloy's may be several times lower, above all where it mixes unlike masses.", "The conductivity is a mean over directions, for the perfect lattice as it is at 0 K, whether or not that survives to this temperature.", "The force constants were fitted to the forces in 178 randomly displaced supercells, with Born charges found by perturbation theory with r²SCAN.", "The strongest bonds set the cubic forces' share, which says little of a loosely held atom.", "The carriers' medians are weighted by the heat that each mode carries, and that of the free path needn't be the product of the other two. These medians follow whichever modes still carry the heat, so more scattering can raise them.", "Branches are counted from the lowest at each wavevector.", "The phonons' mesh has 1,430 wavevectors, and a listed mode's share of the heat is that of all its equivalent wavevectors together. The modes nearest Γ also stand for the longer waves that the mesh misses, so their shares, and those of the lowest frequencies, depend on the mesh.", "Tunnelling between branches is in the conductivity, and is left out of the shares of the heat and of the medians.", "The grains' walls are taken to scatter every phonon. The values by axis within one grain have the bulk crystal's tunnelling.", "An element's sites are numbered in the order in which the structure lists them.", "Wavevectors q are in the reciprocal axes of the conventional cell."], "caution": "The crystal's structure or ground state is in some doubt; see the notes after the results.", "values": {"conductivity_W_per_m_K": 7.1, "conductivity_by_axis_W_per_m_K": {"a": 6.8, "b": 7.3, "c": 7.2}, "isotopically_pure_conductivity_W_per_m_K": 7.2, "conductivity_in_100_nm_grains_W_per_m_K": 2.9, "conductivity_by_axis_within_one_100_nm_grain_W_per_m_K": {"a": 2.7, "b": 3.1, "c": 3.0}, "frequency_below_which_heat_is_carried_in_100_nm_grains_cm-1": {"50%": 53, "90%": 124}, "percent_of_heat_by_the_lowest_three_branches_in_100_nm_grains": 51, "lattice_thermal_diffusivity_mm2_per_s": 4.5, "isochoric_heat_capacity_MJ_per_m3_K": 1.59, "heat_carriers": {"median_free_path_nm": 200, "median_speed_km_per_s": 2.3, "median_lifetime_ps": 78, "percent_of_heat_capacity_that_carries_half_the_heat": 0.33}, "frequency_below_which_heat_is_carried_cm-1": {"50%": 28, "90%": 86}, "percent_of_heat_by_frequency_cm-1": {"0 to 20": 25, "20 to 40": 43, "40 to 60": 13, "60 to 80": 8, "80 to 100": 4, "100 to 120": 3, "over 120": 5}, "percent_of_heat_by_branch": {"1": 30, "2": 26, "3": 21, "4": 3, "5": 6, "6": 2, "7 to 24": 12}, "modes_that_carry_the_most_heat": [{"branch": 3, "at": "q = (0, 0, 1/13)", "equivalent_wavevectors": 2, "frequency_cm-1": 22, "speed_km_per_s": 4.5, "lifetime_ps": 240, "percent_of_heat": 3.5}, {"branch": 3, "at": "q = (0, 1/11, 0)", "equivalent_wavevectors": 2, "frequency_cm-1": 22, "speed_km_per_s": 4.3, "lifetime_ps": 220, "percent_of_heat": 3.2}, {"branch": 1, "at": "q = (0, 0, 1/13)", "equivalent_wavevectors": 2, "frequency_cm-1": 11, "speed_km_per_s": 2.8, "lifetime_ps": 580, "percent_of_heat": 3.1}, {"branch": 2, "at": "q = (0, 1/11, 0)", "equivalent_wavevectors": 2, "frequency_cm-1": 15, "speed_km_per_s": 2.7, "lifetime_ps": 530, "percent_of_heat": 3.1}, {"branch": 3, "at": "q = (1/5, 0, −1/13)", "equivalent_wavevectors": 2, "frequency_cm-1": 26, "speed_km_per_s": 4.4, "lifetime_ps": 180, "percent_of_heat": 2.8}, {"branch": 3, "at": "q = (1/5, 0, 0)", "equivalent_wavevectors": 2, "frequency_cm-1": 24, "speed_km_per_s": 3.9, "lifetime_ps": 220, "percent_of_heat": 2.7}, {"branch": 1, "at": "q = (1/5, 0, 0)", "equivalent_wavevectors": 2, "frequency_cm-1": 15, "speed_km_per_s": 2.6, "lifetime_ps": 430, "percent_of_heat": 2.3}, {"branch": 2, "at": "q = (0, 1/11, 1/13)", "equivalent_wavevectors": 4, "frequency_cm-1": 18, "speed_km_per_s": 2.9, "lifetime_ps": 200, "percent_of_heat": 2.2}], "heat_capacity_weighted_anharmonic_linewidth_percent_of_frequency": 1.2, "cubic_forces_at_classical_thermal_displacements_percent_of_harmonic": 18, "four_phonon_percent_of_heat_carrying_phonons_scattering": 13, "tunnelling_percent_of_conductivity": 1}, "structure": {"cell": {"a": 12.538, "b": 5.921, "c": 5.879, "beta": 117.47}, "sites": [["Cd", "4c", 0.1205, 0, 0.8608], ["Ge", "4c", 0.1236, 0.5125, 0.3781], ["As", "2a", 0, 0.2878, 0], ["As", "4c", 0.2505, 0.2608, 0.7244], ["P", "2b", 0, 0.7225, 0.5]], "relaxed_in": "r²SCAN+rVV10", "starting_structure": "a calculated one from the Open Quantum Materials Database"}, "ground_state": {"method": "r²SCAN+rVV10", "program": "dft", "energy_above_hull_meV_per_atom": 2, "magnetic_order": "none"}, "notes_on_the_results": {"notes": ["The conductivity would be 16% higher without four-phonon scattering, and 1% lower in the relaxation-time approximation.", "Our own correction for the longest sound waves, which phono3py's mesh samples poorly, gives 17% of the conductivity.", "By the fitted force constants, the lowest optical mode at Γ is 48 cm⁻¹, with 64% of its kinetic energy on Cd and 27% on As (18% on As2); and the lowest mode of the waves that double the cell, at the zone-boundary point q = (1, 0, 0), is 41 cm⁻¹, with 69% of its kinetic energy on Cd and 31% on As (31% on As2).", "A separate calculation of its harmonic spectrum, by frozen waves, found no imaginary mode at its own wavevectors.", "The remaining notes are on the crystal's structure and ground state.", "In r²SCAN+rVV10, a gap as narrow as this crystal's is often half the real one, or less."]}, "run_times": {"this_property": ["Drawing of randomly displaced supercells: 2 s on 4 vCPUs (AMD EPYC).", "r²SCAN+rVV10 single point, 55 runs: from 28 s (24 atoms, 36 k-points) to 3.7 min (40 atoms, 24 k-points) on 4 vCPUs, summing to 70 min.", "r²SCAN+rVV10 single point, 101 runs: from 10 s (24 atoms, 32 k-points) to 66 s (40 atoms, 4×4×4 k-mesh) on 16 vCPUs, summing to 37 min.", "r²SCAN+rVV10 single point, 26 runs: from 3 s (40 atoms, 20 k-points) to 4 s (40 atoms, 4×4×4 k-mesh) on one H100 GPU, summing to 89 s.", "r²SCAN DFPT permittivity and Born charges with their ground state (8 atoms, 200 k-points, further k-points of its own for the field's response): 14 min on 4 vCPUs (Intel Xeon 6975P-C).", "phono3py and FourPhonon, phonon Boltzmann transport with three-phonon scattering and randomly sampled four-phonon processes, after a fit of force constants to given forces (8 atoms, 1,430 three-phonon q-points): 5.2 min on 16 vCPUs (Intel Xeon).", "Together these used 17 vCPU-hours and 89 s of an H100."]}}